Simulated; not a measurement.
{"formula": "Fr2LiEuI6", "space_group": "Fm-3m", "property": "band gap", "method": {"name": "HSE06, without phonons or spin–orbit coupling", "program": "our DFT code", "known_error": "In our tests on three rock-salt chalcogenides of divalent europium, HSE06's gap was 1 to 1.5 eV narrower than the measured one, and we have no test on its other compounds."}, "notes": ["The least direct gap is taken within one spin.", "With divalent europium this gap depends on the code: VASP's is usually about 0.3 eV narrower than our DFT code's.", "Spin–orbit coupling, which is left out, may narrow or close this gap.", "In our tests on 207 iodides, it took 0.2 eV off the gap in the median, and up to 0.5.", "HSE06 with spin–orbit coupling isn't set up here for magnets.", "The remaining notes are on the crystal's structure and ground state.", "Nearly all the compounds of Fr from which the hull is built are copies of like elements' compounds, so a missing competing phase is likelier than usual.", "r²SCAN can make the volume of a compound of divalent Eu 5% too small."], "caution": "The crystal's structure or ground state is in some doubt; see the notes after the results.", "structure": {"cell": {"a": 11.992}, "sites": [["Fr", "8c", 0.25, 0.25, 0.25], ["Li", "4a", 0, 0, 0], ["Eu", "4b", 0.5, 0.5, 0.5], ["I", "24e", 0.2433, 0, 0]], "relaxed_in": "r²SCAN+rVV10", "starting_structure": "a guess, made by putting other elements into another crystal's structure, with its cell estimated from like compounds, by learned potentials and a fit to DFT's volumes"}, "values": {"band_gap_eV": 0.28, "gap_type": "indirect", "valence_top_at": "Γ", "conduction_bottom_at": "L", "least_direct_gap_eV": 0.46, "least_direct_gap_at": "X", "band_gap_with_spin_orbit_eV": null}, "ground_state": {"method": "r²SCAN+rVV10", "program": "our DFT code", "energy_above_hull_meV_per_atom": 2, "band_gap_eV": 0.0, "band_gap_with_spin_orbit_eV": 0.0, "magnetic_order": "ferromagnetic"}, "notes_on_the_results": {"notes": ["Both edges belong to the majority spin.", "The remaining notes are on the crystal's structure and ground state.", "A distortion to a lower symmetry strains the crystal by up to 1.5%, which is averaged out in the structure that is given.", "r²SCAN puts europium's filled 4f states too high, which often closes a gap, and then makes its magnetic order unreliable. In that functional the crystal's electrons nearly fill whole bands, so the real one may well be a semiconductor.", "r²SCAN+rVV10 can choose the wrong magnetic order in a metal."]}, "run_times": {"this_property": ["Our DFT code, HSE06 single point with band energies, 3 runs (10 atoms, 16 k-points, spin-polarised): from 44 s (bands at 2 k-points) to 69 s (bands at 6 k-points) on 32 vCPUs (Intel Xeon), summing to 2.6 min.", "Our DFT code, PBEsol+U single point, 2 runs (10 atoms, 9 k-points, spin-polarised): 22 to 28 s each on 4 vCPUs (Intel Xeon).", "Our DFT code, PBEsol+U search for the lowest filling of the orbitals (10 atoms, 9 k-points, spin-polarised, light settings): 91 s on 4 vCPUs (Intel Xeon).", "Together these used 94 vCPU-minutes."]}}